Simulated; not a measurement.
{"formula": "ScO", "space_group": "Fm-3m", "property": "Bader charges", "method": {"name": "r²SCAN, with Bader's analysis of the density", "program": "our DFT code", "known_error": "In our tests on over 100 crystals, our DFT code's and VASP's mean charges of an element differed by 0.01 e in the median, and by about 0.3 e at most, in perchlorates, where our DFT code's match a calculation with all the electrons."}, "notes": ["A Bader charge is not an oxidation state: in a salt it's usually smaller, and in an alloy it also counts how the atoms share the space.", "Our own script averages the atoms' charges, and gives any maximum of the density on a bond between two like atoms of a non-metal or metalloid to those atoms.", "Electrons between the atoms, as in an electride, count as an atom's unless the density has a maximum there."], "values": {"mean_charges_e": {"Sc": 1.61, "O": -1.61}, "mean_basin_volumes_Å3": {"Sc": 9.7, "O": 12.3}}, "structure": {"cell": {"a": 4.444}, "sites": [["Sc", "4a", 0, 0, 0], ["O", "4b", 0.5, 0.5, 0.5]], "relaxed_in": "r²SCAN", "starting_structure": "a calculated one from the Alexandria database"}, "ground_state": {"method": "r²SCAN", "program": "our DFT code", "energy_above_hull_meV_per_atom": 98, "magnetic_order": "none"}, "run_times": {"this_property": ["Our DFT code, r²SCAN single point with Bader charges (2 atoms, 21×21×21 k-mesh): 6 s on 4 vCPUs (Intel Xeon)."]}}